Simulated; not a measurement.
{"formula": "Y2MoO6", "space_group": "I4_1/acd", "property": "vacancy", "of": {"defect": "O vacancy", "site": ["O", "32g", 0.1738, 0.0716, 0.8377], "charge": 0}, "method": {"name": "r²SCAN supercell, relaxed in a fixed cell", "program": "dft", "known_error": "In 25 pure metals the vacancy's energy was 0.3 eV from the measured one on average and up to 1.1 eV off, and O's in twelve oxides 0.8 eV and up to 1.9; no alloy or metallic compound was checked, and of magnetic compounds only two oxides, whose O vacancies were 0.3 and 0.9 eV too high."}, "notes": ["It is in a supercell of 144 atoms that repeats every 10.9 Å.", "In the compound the chemical potential of O is at most its element's, and wherever it is lower, the vacancy costs less by as much.", "Only the neutral defect was calculated, though in a crystal with a gap a charged one may cost less.", "An element's sites are numbered in the order in which the structure lists them.", "The remaining notes are on the crystal's structure and ground state.", "The gap in r²SCAN is typically 20 to 30% too narrow, by our tests."], "caution": "The crystal's structure or ground state is in some doubt; see the notes after the results.", "values": {"formation_energy_with_its_atom_put_in_its_element_eV": 4.32, "the_same_with_no_atom_moved_eV": 5.39, "element_as": "O₂ molecules", "change_of_net_moment_muB": 0.0}, "structure": {"origin_choice": 2, "cell": {"a": 5.474, "c": 30.93}, "sites": [["Y", "16d", 0, 0.25, 0.0366], ["Mo", "8a", 0, 0.25, 0.375], ["O", "16e", 0.2424, 0, 0.25], ["O", "32g", 0.1738, 0.0716, 0.8377]], "relaxed_in": "r²SCAN", "starting_structure": "a guess, made by putting other elements into another crystal's structure, and relaxing or resizing it with learned potentials"}, "ground_state": {"method": "r²SCAN", "program": "dft", "energy_above_hull_meV_per_atom": 18, "magnetic_order": "none"}, "notes_on_the_results": {"notes": ["Of the sites that DFT relaxed, the cheapest is O2.", "Relaxing moves the nearest atom, Mo, by 0.14 Å outwards. The distances that shorten by 0.4 Å or more, to under 3.6 Å, are 1 Mo–O from 2.76 to 1.95 Å, 2 O–Y from 4.38 to 3.42 Å, 1 O–O from 4.51 to 3.07 Å, 1 O–O from 4.23 to 3.25 Å and 1 O–O from 4.23 to 3.38 Å. Further out, 3 O move by 0.6 to 1.3 Å.", "Some of its spins oppose each other, with up to 0.4 μB on one atom. The crystal's gap in r²SCAN is 2.72 eV, and the vacancy leaves 2.0 electrons in it, about 2.1 eV above the valence band.", "A learned potential (PET-OMat) finds the crystal itself ready to distort, which may be its own error, so DFT started from the undistorted crystal. Other minima weren't looked for, and one may be lower. Also relaxed: O1, 0.31 eV higher (its largest move is Y's 0.32 Å and its highest filled level lies about 2.3 eV above the valence band).", "The remaining notes are on the crystal's structure and ground state.", "The crystal lies 18 meV per atom above another structure of this formula, a measured one (COD 1533443) in space group C2/c."]}, "run_times": {"this_property": ["Choice of a supercell: 1 s on 16 vCPUs (AMD EPYC).", "The learned potential PET-OMat, relaxations of a supercell with a vacancy (143 atoms, 2 defect positions): 5.1 min on 16 vCPUs (Intel Xeon).", "r²SCAN relaxation in a fixed cell, 5 runs (4 k-points): from 2.2 min (144 atoms, 7 steps) to 13 min (143 atoms, spin-polarised, 17 steps) on 16 vCPUs (Intel Xeon), summing to 30 min.", "r²SCAN single point, 9 runs (143 atoms, spin-polarised): from 37 s (4 k-points) to 6.1 min (12 k-points) on 16 vCPUs, summing to 23 min.", "r²SCAN single point, 2 runs (36 atoms): 52 s (16 k-points) and 84 s (48 k-points) on 4 vCPUs (Intel Xeon).", "Together these used 15 vCPU-hours.", "Its runs, timed or not, include those on the perfect crystal, but not any shared ones behind its element's energy."]}}